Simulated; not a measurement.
{"formula": "Rb2UBr2Cl4", "space_group": "C2/m", "property": "magnetic ground state among collinear orders", "method": {"name": "r²SCAN+U (U = 1 eV on uranium)", "program": "dft", "known_error": "On oxides and halides of Ce and uranium we have tested it on only two measured magnets, which are too few to give its error."}, "notes": ["The moments are spins alone, and a site's is that within a sphere whose radius is about 0.4 of its atom's shortest bond.", "The values with spin–orbit coupling rest on a further run, with no atom moved and the spins started along c. All the others leave it out. A small change in an actinide's spin doesn't show that the coupling matters little.", "The moments on uranium are the spins alone, without the orbital moment, which opposes the spin and is usually as large or larger. The real moments on uranium, and their order, may be quite different, or they may vanish.", "In our tests on UO₂, CeO₂ and CeF₃, the gap in r²SCAN+U was about 1 to 3 eV too narrow (against the measured gaps in Chen and Kaltsoyannis, J. Phys. Chem. C 126, 11426, 2022; Lukens et al., Chemical Science, 2023; and Itoh et al., Journal of Luminescence, 2009).", "With spin–orbit coupling a gap in r²SCAN+U is usually too narrow, so it needn't be nearer the real one than the gap without."], "caution": "Some of these results are doubtful; see the notes after them.", "values": {"magnetic_order": "ferromagnetic", "kind_of_order_is_decided_in_this_method": false, "net_moment_μB_per_formula_unit": 2.0, "magnetisation_T": 0.075, "site_moments_μB": {"U": 1.89}, "with_spin_orbit": {"sizes_of_spin_moments_μB": {"U": 1.77}, "net_spin_moment_μB_per_formula_unit": 1.9}, "without_it_on_the_same_k_points": {"sizes_of_spin_moments_μB": {"U": 1.89}, "net_spin_moment_μB_per_formula_unit": 2.0}, "list_of_orders": [{"order": "spins opposed in all of the U–U pairs at 7.41 Å, half at 7.61 Å and none at 7.64 Å", "energy_meV_per_magnetic_atom": -1.0}, {"order": "spins opposed in all of the U–U pairs at 7.41 Å, half at 7.61 Å and all at 7.64 Å", "energy_meV_per_magnetic_atom": -1.0}, {"order": "spins opposed in none of the U–U pairs at 7.41 Å, none at 7.61 Å and all at 7.64 Å", "energy_meV_per_magnetic_atom": -1.0}, {"order": "spins opposed in none of the U–U pairs at 7.41 Å, all at 7.61 Å and all at 7.64 Å", "energy_meV_per_magnetic_atom": -0.9}, {"order": "parallel spins", "energy_meV_per_magnetic_atom": 0}]}, "structure": {"cell": {"a": 13.295, "b": 7.411, "c": 7.643, "beta": 124.1}, "sites": [["Rb", "4i", 0.2429, 0, 0.7167], ["U", "2a", 0, 0, 0], ["Br", "4i", 0.2513, 0, 0.1826], ["Cl", "8j", 0.0366, 0.2464, 0.276]], "relaxed_in": "r²SCAN+U (U = 1 eV on uranium)", "starting_structure": "a calculated one from the Alexandria database"}, "ground_state": {"method": "r²SCAN+U", "program": "dft", "energy_above_hull_meV_per_atom": 3}, "notes_on_the_results": {"notes": ["By their coarse meshes of k-points, the list's energies can be several meV off.", "The crystal's relaxation moved far from the starting structure.", "The crystal's relaxation began in space group I4/mmm with 9 atoms in the primitive cell, and didn't keep that symmetry.", "The magnetic order is undecided, since the lowest states are too close to rank with confidence. One of them has opposed spins and no net moment, and the values are for another. The spins lie 7.4 Å or more apart and hardly couple, so they would be paramagnetic at all but the lowest temperatures.", "This is the lowest state found from seven collinear starts. The list's distances and energies, per U, are from rougher runs with fewer k-points, on the structure relaxed from parallel spins. With the full k-points, and relaxed only where that promised a gain, the best other state lies within 0.1 meV per U of it. The gap depends on the order: in r²SCAN+U and on the same k-points, another state, with opposed spins and no net moment, has a gap that is 0.07 eV wider. The list leaves out further states, from −0.9 up.", "The electrons with a U may settle in several states, and this is the lowest that a search found in this cell. The orbitals with a U have less symmetry than the starting structure, and the atoms were free to follow. An order of f orbitals can distort a crystal far more here than it really does."]}}